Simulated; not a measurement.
{"formula": "CaFeRh", "space_group": "Imma", "property": "relaxed structure and formation energy", "method": {"name": "r²SCAN", "program": "dft", "known_error": "On magnetic metals in our tests, it missed measured formation enthalpies by 0.08 eV per atom and volumes by 2% on average. Its competing phases and elements may have used any of our builds. Put on one zero, their energies agreed within 0.13 meV per atom in nine of ten, but about one magnetic run in fifty ended in another state."}, "notes": ["A learned potential took the relaxation's first steps, and DFT finished it. No distortion of lower symmetry was looked for, except any that an order of spins or orbitals brings, so the crystal may be unstable against one.", "The hull is built from a list of measured and predicted phases of these elements, in the same method. Most of those were relaxed by a learned potential and then loosely by DFT, which in a few left the potential's cell as it was.", "In our tests the cohesive energies of 22 transition metals missed by 0.4 eV per atom on average, and a compound carries its elements' errors in proportion.", "The states at the Fermi level are averaged over about 0.1 eV.", "The formation energy is relative to fcc Ca, ferromagnetic bcc Fe and fcc Rh.", "Our list of phases has no other structure of this formula, so none was compared.", "r²SCAN puts the magnetic metals Cr, Fe and Co too low in energy beside many of their compounds, so one that has been made can seem unstable, most of all where that element is among its competing phases. In our tests, the formation energies of CoSb, Co₂P, Zr₂Co, HfCo₂, FeGe, FeSi and Cr₃Si lay about 0.1 to 0.2 eV per atom above measured ones, but those of Pt's alloys with Cr or Fe (CrPt₃, FePt, FePt₃ and Fe₃Pt) lay about as far below.", "r²SCAN can give a metal moments that are too large, or that the real one lacks, and can choose the wrong order."], "caution": "Some of these results are doubtful; see the notes after them.", "structure": {"cell": {"a": 5.159, "b": 5.633, "c": 7.218}, "sites": [["Ca", "4e", 0, 0.25, 0.6287], ["Fe", "4c", 0.25, 0.25, 0.25], ["Rh", "4a", 0, 0, 0]], "relaxed_in": "r²SCAN", "before_relaxation": {"source": "a calculated one from the Alexandria database", "space_group": "Imma", "cell": {"a": 5.111, "b": 5.592, "c": 7.322}, "sites": [["Ca", "4e", 0, 0.25, 0.6261], ["Fe", "4c", 0.25, 0.25, 0.25], ["Rh", "4a", 0, 0, 0]]}}, "values": {"formation_energy_eV_per_atom": -0.19, "energy_above_hull_meV_per_atom": 87, "cohesive_energy_eV_per_atom": 4.25, "band_gap_eV": 0.0, "states_at_fermi_level_per_eV_per_atom": 0.76, "unenhanced_sommerfeld_coefficient_mJ_per_K2_per_mol_of_atoms": 1.78, "density_g_per_cm3": 6.3, "volume_Å3_per_atom": 17.48, "magnetic_order": "antiferromagnetic", "kind_of_order_is_decided_in_this_method": true, "net_moment_μB_per_formula_unit": 0.0, "dimensions_of_bonding": 3, "is_polar": false, "nearest_neighbours_Å": {"Fe–Fe": 2.58, "Fe–Rh": 2.63, "Ca–Fe": 3.02}, "neighbours": {"Ca": "6 Fe (2 at 3.02 and 4 at 3.22 Å), 6 Rh (2 at 3.03 and 4 at 3.08 Å) and 4 Ca (2 at 3.12 and 2 at 3.37 Å)", "Fe": "2 Fe at 2.58 Å, 4 Rh at 2.63 Å and 6 Ca (2 at 3.02 and 4 at 3.22 Å) [icosahedron]", "Rh": "4 Fe at 2.63 Å, 2 Rh at 2.82 Å and 6 Ca (2 at 3.03 and 4 at 3.08 Å) [icosahedron]"}, "lowest_mixture_of_other_formulas": [{"formula": "Fe3Rh", "space_group": "P4/mmm", "share_of_atoms": 0.444, "formation_energy_eV_per_atom": -0.165, "structure_is_from": "Alexandria"}, {"formula": "Ca5Rh2", "space_group": "C2/c", "share_of_atoms": 0.389, "formation_energy_eV_per_atom": -0.333, "structure_is_from": "Alexandria"}, {"formula": "CaRh2", "space_group": "P6_3/mmc", "share_of_atoms": 0.167, "formation_energy_eV_per_atom": -0.448, "structure_is_by_analogy": true}], "energy_above_that_mixture_meV_per_atom": 87}, "notes_on_the_results": {"notes": ["In its magnetic order, a distortion shifts atoms by up to 0.03 Å, which is averaged out in the structure that is given."]}, "run_times": {"relaxation_and_ground_state": ["The learned potential PET-OMat, first guess at the structure, which DFT may not use (6 atoms): 9 s on 4 vCPUs (AMD EPYC).", "r²SCAN single point, 8 runs: from 8 s (6 atoms, 320 k-points, light settings) to 39 s (12 atoms, 160 k-points, spin-polarised, light settings) on 4 vCPUs (Intel Xeon), summing to 2.4 min.", "r²SCAN single point, 13 runs (spin-polarised): from 7 s (12 atoms, 160 k-points, light settings) to 2.2 min (24 atoms, 256 k-points) on 16 vCPUs, summing to 6.0 min.", "r²SCAN relaxation, 4 runs (spin-polarised): from 20 s (6 atoms, 384 k-points, 5 steps) to 71 s (24 atoms, 96 k-points, 5 steps) on 16 vCPUs (Intel Xeon), summing to 2.8 min.", "r²SCAN single point with band energies (24 atoms, 256 k-points, bands at 174 k-points, spin-polarised): 4.8 min on 16 vCPUs (Intel Xeon).", "Together these used 3.8 vCPU-hours."]}}